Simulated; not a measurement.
{"formula": "ZrSe3", "space_group": "P2_1/m", "property": "point defect", "of": {"defect": "Br on Se's site", "site": ["Se", "2e", 0.737, 0.25, 0.4456]}, "method": {"name": "HSE06 supercell at one k-point, with the atoms held where r²SCAN+rVV10 left them after a search in PBEsol, and corrected for its size", "program": "VASP 6.6.1, with our DFT code for the band gap and the permittivities, and pydefect 0.10.1 for the correction", "known_error": "Twenty donors' levels were 0.13 eV from measured ones on average, but the eight deeper than 0.1 eV were 0.3 off and the worst 1.2."}, "notes": ["A DX centre isn't ruled out, since the search has missed that deep state of charge −1 in other such donors. Only the nearest neighbours are listed, so longer bonds may be left out.", "A shallow level's depth isn't the hybrid's own, since the model takes its mass and permittivity from the study in r²SCAN."], "caution": "Some of these results are doubtful; see the notes after them.", "structure": {"cell": {"a": 5.438, "b": 3.762, "c": 9.494, "beta": 97.56}, "sites": [["Zr", "2e", 0.2144, 0.25, 0.3435], ["Se", "2e", 0.0446, 0.25, 0.8267], ["Se", "2e", 0.6141, 0.25, 0.8326], ["Se", "2e", 0.737, 0.25, 0.4456]], "relaxed_in": "r²SCAN+rVV10", "starting_structure": "a measured one from the Crystallography Open Database"}, "values": {"host_band_gap_eV": 1.04, "stable_charges": [1, 0], "further_charges_may_be_stable": true, "transition_levels": [{"charges": "+1/0", "above_valence_band_eV": 1.0, "below_conduction_band_eV": 0.04, "kind": "shallow donor"}]}, "ground_state": {"method": "r²SCAN+rVV10", "program": "our DFT code", "energy_above_hull_meV_per_atom": 0, "magnetic_order": "none"}, "notes_on_the_results": {"notes": ["Charges from +1 to −1 were calculated, in a supercell of 48 atoms whose images lie 10.3 Å apart. There, at one mean-value k-point, away from Γ, VASP relaxed ten defect structures with PBEsol, and then, with r²SCAN+rVV10, the best at each charge that the defect held. A relaxation stops, often at its first step in the second functional, once it is predicted to gain under 4 meV more in the first or 8 meV in the second, and that gain is counted. One that runs out of steps may have up to 50 meV left. The size correction (after Kumagai and Oba) uses a static permittivity of 6.9 to 17.4 by axis. Of three sites it is on the one that is lowest at a charge of +1, by 0.78 and 0.79 eV in PBEsol. Its other charges were started only there, and on another site its levels may differ.", "VASP then ran HSE06 on two of the defect's structures and on the perfect cell, with the atoms held. Those are the states that were stable in r²SCAN or might become so, and the hybrid hasn't tested any other charge. The valence-band top is the perfect cell's highest level, moved by r²SCAN's step from its k-point to the true top, and the gap of 1.0 eV is HSE06's by our DFT code.", "As the Fermi level rises through the gap, the defect's charge goes from +1 to 0. (+1/0) is shallow: no deeper state of its electron was found, and a hydrogen-like model with a calculated band mass of 0.42 free-electron masses binds it by roughly 0.042 eV. No negative state was found to be stable in the gap.", "Counting from the valence-band top, the study from r²SCAN+rVV10's energies, in the same gap, has (+1/0) shallow, about 0.042 eV from the conduction-band bottom by a hydrogen-like model.", "At a charge of +1, it has 4 Zr at 2.81 to 2.97 Å, where Se had 4 Zr at 2.73 to 2.89 Å.", "In HSE06 some of the charge is in a band at a charge of 0, so that state is left out.", "These further numbers aren't settled. A state at a charge of 0 isn't counted, since some of the charge is in a band. If it is counted, then by HSE06's own states, at +1 and 0, (+1/0) lies 0.55 eV inside the conduction band. The energy of so spread an electron depends on the cell. At its one k-point, the perfect crystal's lowest empty level lies 0.81 eV above the conduction-band bottom, and the electron gains up to 0.11 eV by exchange with itself.", "The remaining notes are on the crystal's structure and ground state.", "At its size, the gap in r²SCAN+rVV10 is typically 20 to 40% too narrow, by our tests, and can be under half the real one."]}, "run_times": {"this_property": ["Our DFT code, r²SCAN single point, 2 runs (8 atoms): 15 s (48 k-points) and 20 s (210 k-points) on 4 vCPUs (Intel Xeon).", "Our DFT code, r²SCAN single point with band energies (8 atoms, 120 k-points, bands at 191 k-points): 21 s on 16 vCPUs (Intel Xeon).", "Our DFT code, r²SCAN single point with band energies, 4 runs (8 atoms, 120 k-points): from 7 s (bands at 4 k-points) to 17 s (bands at 29 k-points) on 4 vCPUs, summing to 49 s.", "Our DFT code, HSE06 single point with band energies (8 atoms, 80 k-points, bands at 4 k-points): 56 s on 16 vCPUs (AMD EPYC).", "Our DFT code, r²SCAN DFPT Γ-point phonons, permittivity and Born charges with their ground state (8 atoms, 120 k-points, 480-point k-mesh for the density and further k-points of its own for the field's response): 7.6 min on 16 vCPUs (Intel Xeon).", "pydefect, finite-size charge corrections, 10 runs: 2 to 3 s each on 4 vCPUs (AMD EPYC), summing to 26 s.", "Its runs, timed or not, include those on the perfect crystal, and the semilocal search for the defect's structures."]}}